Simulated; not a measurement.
{"material": "amorphous Al₅₀Y₅₀ oxynitride with 29% N", "nominal_atomic_percent": {"Al": 21.64, "N": 16.45, "O": 40.26, "Y": 21.64}, "how_its_cells_were_made": "The learned potential PET-MAD-S 1.6 cooled 6 melts of about 97 atoms (starting temperature 3600 to 4100 K) at 79 to 91 K/ps, with its pressure corrected to DFT's, to 45% of their starting temperature, and then to 300 K in a few ps. VASP, in r²SCAN+rVV10 without spin, then relaxed each glass's atoms and volume at 0 K. Springs kept the hot anions from pairing. So fast a quench leaves more disorder than a real glass has, and the composition may really crystallise or unmix.", "cell": "Number 3 of 6. One cell's values scatter about the glass's.", "atoms_in_the_cell": {"Al": 21, "N": 16, "O": 39, "Y": 21}, "structure": {"method": "A learned potential's quench, last relaxed in r²SCAN+rVV10 by our DFT code.", "cubic_cell_side_angstrom": 10.882, "positions_angstrom": {"Al": [[7.82, 6.62, 2.33], [6.77, 2.96, 3.72], [8.11, 9.64, 1.64], [3.89, 9.36, 9.59], [0.59, 3.42, 3.51], [1.56, 6.96, 6.03], [6.75, 3.56, 0.84], [9.13, 4.99, 8.49], [2.55, 6.42, 0.33], [7.53, 8.69, 4.43], [1.63, 8.77, 0.66], [1.48, 4.02, 5.84], [6.3, 5.64, 4.94], [1.48, 4.67, 8.65], [7.72, 6.78, 10.5], [5.25, 4.97, 2.32], [6.66, 10.63, 10.08], [7.57, 0.61, 4.19], [2.09, 0.56, 10.86], [7.91, 2.4, 9.41], [6.22, 4.76, 8.89]], "N": [[1.34, 7.23, 1.64], [1.4, 5.88, 9.97], [8.43, 0.69, 5.83], [2.19, 10.32, 1.42], [6.32, 6.58, 9.36], [7.11, 9.98, 3.22], [9.27, 6.06, 10.0], [8.12, 10.82, 0.23], [3.38, 10.59, 5.04], [7.53, 4.28, 4.82], [4.25, 8.44, 2.7], [7.73, 3.84, 8.23], [7.59, 7.92, 1.08], [1.9, 5.41, 6.99], [3.83, 5.6, 1.36], [5.64, 3.2, 2.26]], "O": [[4.87, 5.43, 3.95], [5.92, 6.55, 6.36], [0.16, 1.77, 3.19], [10.65, 4.06, 8.24], [5.15, 9.89, 10.82], [6.45, 1.32, 9.23], [3.28, 1.59, 3.08], [4.45, 1.16, 7.28], [0.82, 3.95, 1.84], [5.8, 3.72, 10.29], [9.22, 1.53, 8.62], [9.81, 9.99, 2.16], [6.83, 5.41, 1.46], [8.11, 1.93, 3.1], [9.17, 6.19, 7.15], [9.48, 6.24, 2.66], [6.07, 1.61, 4.74], [2.23, 3.18, 9.18], [7.1, 6.98, 3.92], [0.44, 10.86, 7.65], [4.0, 8.69, 7.98], [6.63, 9.16, 5.89], [2.19, 4.0, 4.16], [3.48, 1.66, 0.29], [0.41, 8.9, 10.27], [3.2, 7.31, 5.47], [0.41, 1.09, 10.57], [6.76, 9.67, 8.63], [0.69, 6.61, 4.56], [0.61, 9.59, 4.66], [1.81, 2.39, 6.4], [9.14, 8.2, 4.9], [8.28, 2.9, 0.26], [2.77, 10.71, 9.36], [10.63, 3.91, 5.08], [3.19, 8.06, 10.64], [1.07, 8.25, 7.07], [9.3, 8.86, 8.1], [4.72, 4.41, 8.02]], "Y": [[8.76, 2.85, 6.28], [4.62, 8.83, 4.82], [2.83, 6.5, 3.34], [0.58, 1.97, 8.41], [4.38, 10.76, 2.05], [7.35, 7.8, 7.63], [3.07, 3.21, 1.69], [9.58, 1.38, 1.5], [10.87, 7.39, 8.77], [6.44, 0.26, 7.05], [9.41, 5.87, 4.98], [10.01, 9.89, 6.22], [5.2, 7.69, 0.92], [2.43, 10.1, 7.07], [10.72, 5.59, 0.81], [1.58, 0.18, 3.5], [3.83, 1.86, 5.28], [4.3, 2.44, 9.08], [4.08, 6.43, 7.51], [9.81, 10.41, 9.58], [10.7, 8.24, 3.18]]}}, "density": {"method": "The volume that VASP's r²SCAN+rVV10 gave after the learned potential's quench.", "known_error": "It was 4% from the measured density (root mean square) in 45 oxide glasses and dense films.", "g_per_cm3": 4.23}, "thermal_conductivity": {"method": "Calculated by the harmonic theory of Allen and Feldman, in r²SCAN+rVV10 without spin, by our plane-wave PAW DFT code. That relaxed the cell's atoms again at its volume, to 0.003 eV/Å, and found its force constants by perturbation theory, at 500 eV and Γ. They were interpolated to 4×4×4 wavevectors, with the long-ranged forces of the Born charges. A mode's diffusivity sums its couplings to the others by the heat flux, and we gave that sum's delta function a Gaussian's standard deviation of 1.3 meV, which is four spacings of the lower half of the modes. The modes have Bose–Einstein statistics, and the structure is frozen at every temperature. Anharmonicity, the long free paths of sound waves, any electrons' heat and a film's interfaces are left out.", "known_error": "It usually reads low, and it failed its check on films. For about 55 bulk oxide glasses at room temperature, it gave a median 0.8 of the measured value, and 0.65 to 1.1 for eight in ten. About a quarter of those were measured as diffusivities, which we multiplied by our own heat capacities. For 19 oxide and nitride films the median was 0.8 too, but that range was 0.5 to 1.6, and it predicted the changes between one laboratory's films no better than assuming none. In–Zn and In–Ga–Zn oxides read 0.45 to 0.75, and no oxide of Hf or Zr could be checked. Other temperatures are nearly unchecked, and the cold values can be much lower still, as Si₃N₄'s was at 100 K.", "at_300_k_w_per_m_k": 0.912, "along_x_y_and_z_at_300_k_w_per_m_k": [0.83, 0.996, 0.911], "by_temperature_w_per_m_k": {"100 K": 0.449, "150 K": 0.629, "200 K": 0.756, "250 K": 0.847, "300 K": 0.912, "400 K": 0.994, "500 K": 1.04, "600 K": 1.07}}, "dielectric_response": {"method": "Perturbation theory in r²SCAN+rVV10 by our DFT code, on a shifted 2×2×2 mesh, with the ions' part from the harmonic modes at Γ. One soft mode can dominate that part in a cell.", "known_error": "These weren't themselves checked against measurements. In 356 oxide cells both constants were a median 2% above those of a method in VASP, whose static constant erred by about 25% against measured oxides. That one was 1.6 to 1.8 times too high for five of nine films with much La or Zr, and only 0.4 to 0.6 of the four highest measured constants, those of Nb₂O₅, SrTa₂O₆, LaLuO₃ and a bismuth borate.", "electronic_dielectric_constant": 3.98, "static_dielectric_constant": 15.5, "mean_born_charges_e": {"Al": 2.54, "N": -2.59, "O": -2.26, "Y": 3.64}}, "run_times": ["r²SCAN+rVV10 relaxation, perturbation theory with a field and Allen–Feldman sums in our DFT code (97 atoms): 405 s on 16 vCPUs (AMD EPYC)."]}